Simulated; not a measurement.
{"formula": "Pt2Bi3Te", "space_group": "P-3m1", "property": "relaxed structure and formation energy", "method": {"name": "r²SCAN+rVV10", "program": "dft", "known_error": "On layered crystals in our tests, it missed measured formation enthalpies by 0.08 eV per atom and volumes by 1.9% on average. Its competing phases and elements may have used any of our builds. Put on one zero, their energies agreed within 0.13 meV per atom in nine of ten, but about one magnetic run in fifty ended in another state."}, "notes": ["A learned potential took the relaxation's first steps, and DFT finished it. No distortion of lower symmetry was looked for, except any that an order of spins or orbitals brings, so the crystal may be unstable against one.", "The values with spin–orbit coupling rest on a further run, with no atom moved. All the others leave it out. In our tests on four compounds of Pb, formation energies lay 0.12 eV per atom below measured enthalpies on average without the coupling, and 0.03 below with it.", "The hull is built from a list of measured and predicted phases of these elements, in the same method. Most of those were relaxed by a learned potential and then loosely by DFT, which in a few left the potential's cell as it was.", "In our tests the cohesive energies of 22 transition metals missed by 0.4 eV per atom on average, and a compound carries its elements' errors in proportion.", "Without spin–orbit coupling, which lowers free atoms of Tl, Pb, Bi and Po, the cohesive energy is too high.", "The states at the Fermi level are averaged over about 0.1 eV.", "A label such as Pt1 counts that element's sites, in the structure's order.", "The formation energy is relative to fcc Pt, rhombohedral Bi and trigonal Te."], "values": {"formation_energy_eV_per_atom": -0.299, "energy_above_hull_meV_per_atom": 22, "cohesive_energy_eV_per_atom": 4.03, "band_gap_eV": 0.0, "states_at_fermi_level_per_eV_per_atom": 0.43, "unenhanced_sommerfeld_coefficient_mJ_per_K2_per_mol_of_atoms": 1.02, "density_g_per_cm3": 12.0, "volume_Å3_per_atom": 26.4, "magnetic_order": "none", "formation_energy_with_spin_orbit_eV_per_atom": -0.269, "band_gap_with_spin_orbit_eV": 0.0, "states_at_fermi_level_with_spin_orbit_per_eV_per_atom": 0.42, "dimensions_of_bonding": 2, "is_polar": false, "nearest_neighbours_Å": {"Pt–Te": 2.65, "Pt–Bi": 2.74}, "neighbours": {"Pt1": "6 Bi at 2.74 Å [octahedron, angles 87 to 93°]", "Pt2": "2 Te at 2.65 Å and 4 Bi at 2.80 Å", "Bi": "3 Pt (1 at 2.74 and 2 at 2.80 Å), 2 Bi at 3.44 Å and 2 Te at 3.63 and 3.69 Å [2 more Te at 4.07 Å]", "Te": "3 Pt at 2.65 Å and 6 Bi (3 at 3.63 and 3 at 3.69 Å) [TePt₃ trigonal pyramid]"}, "lowest_mixture_of_other_formulas": [{"formula": "PtBi2", "space_group": "Pbca", "share_of_atoms": 0.5, "formation_energy_eV_per_atom": -0.274, "structure_is_from": "the Materials Project"}, {"formula": "BiPtTe", "space_group": "P2_13", "share_of_atoms": 0.5, "formation_energy_eV_per_atom": -0.368, "structure_is_from": "the Materials Project"}], "energy_above_that_mixture_meV_per_atom": 22}, "structure": {"cell": {"a": 8.121, "c": 5.548}, "sites": [["Pt", "1a", 0, 0, 0], ["Pt", "3e", 0.5, 0, 0], ["Bi", "6i", 0.1637, 0.8363, 0.2691], ["Te", "2d", "1/3", "2/3", 0.7769]], "relaxed_in": "r²SCAN+rVV10", "before_relaxation": {"source": "a calculated one from the Alexandria database", "space_group": "P-3m1", "cell": {"a": 8.237, "c": 5.614}, "sites": [["Pt", "1a", 0, 0, 0], ["Pt", "3e", 0.5, 0, 0], ["Bi", "6i", 0.1639, 0.8361, 0.2676], ["Te", "2d", "1/3", "2/3", 0.7809]]}}, "notes_on_the_results": {"notes": ["The strongest bonds, judged by their lengths, form layers, and the shortest contact between those is Bi–Bi at 3.44 Å.", "Another structure of this formula, one built by analogy with a form of Pt₂Bi₃Sb, in space group P2_1, lies 14 meV per atom below the crystal. That structure has a formation energy of −0.312 eV per atom and 25.2 Å³ per atom, and is listed with 12 atoms in its primitive cell. On its own mesh of k-points, that structure's gap is zero in r²SCAN+rVV10.", "The relaxed crystal is itself among the listed phases, one from Alexandria.", "No lower state came from starting with parallel spins."]}, "run_times": {"relaxation_and_ground_state": ["The learned potential PET-MAD, first guess at the structure, which DFT may not use (12 atoms): 11 s on 4 vCPUs (Intel Xeon).", "r²SCAN+rVV10 single point, 4 runs (12 atoms): from 11 s (36 k-points, spin-polarised) to 31 s (144 k-points, spin-polarised, light settings) on 4 vCPUs, summing to 75 s.", "r²SCAN+rVV10 relaxation, 2 runs (12 atoms): 32 s (252 k-points, 6 steps) and 58 s (144 k-points, 7 steps) on 4 vCPUs (AMD EPYC).", "r²SCAN+rVV10 single point with band energies (12 atoms, 175 k-points, bands at 105 k-points): 80 s on 4 vCPUs (Intel Xeon Platinum 8124M).", "r²SCAN+rVV10 single point with density of states (12 atoms, 72 k-points, 576-point k-mesh for the density of states): 31 s on 4 vCPUs (Intel Xeon 6975P-C).", "r²SCAN+rVV10+SOC single point with density of states (12 atoms, 72 k-points, 576-point k-mesh for the density of states): 4 s on one H100 GPU.", "Together these used 19 vCPU-minutes and 4 s of an H100."]}}